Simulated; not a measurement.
{"formula": "La3Y4", "space_group": "I4/mmm", "property": "relaxed structure and formation energy", "method": {"name": "r²SCAN", "program": "dft", "known_error": "On alloys and other crystals with few anions or none in our tests, it missed measured formation enthalpies by 0.05 eV per atom and volumes by 1.5% on average. Its competing phases and elements may have used any of our builds. Put on one zero, their energies agreed within 0.13 meV per atom in nine of ten, but about one magnetic run in fifty ended in another state."}, "notes": ["A learned potential took the relaxation's first steps, and DFT finished it. No distortion of lower symmetry was looked for, except any that an order of spins or orbitals brings, so the crystal may be unstable against one.", "The hull is built from a list of measured and predicted phases of these elements, in the same method. Most of those were relaxed by a learned potential and then loosely by DFT, which in a few left the potential's cell as it was.", "In our tests the cohesive energies of 22 transition metals missed by 0.4 eV per atom on average, and a compound carries its elements' errors in proportion.", "The states at the Fermi level are averaged over about 0.1 eV.", "A label such as La1 counts that element's sites, in the structure's order.", "The formation energy is relative to double hcp La and hcp Y (ferromagnetic in r²SCAN, unlike the real metal; the moments lower that metal by about 40 meV per Y atom).", "Our list of phases has no other structure of this formula, so none was compared.", "r²SCAN can give a metal moments that are too large, or that the real one lacks, and can choose the wrong order."], "values": {"formation_energy_eV_per_atom": 0.026, "energy_above_hull_meV_per_atom": 26, "cohesive_energy_eV_per_atom": 4.01, "band_gap_eV": 0.0, "states_at_fermi_level_per_eV_per_atom": 0.95, "unenhanced_sommerfeld_coefficient_mJ_per_K2_per_mol_of_atoms": 2.24, "density_g_per_cm3": 5.13, "volume_Å3_per_atom": 35.69, "magnetic_order": "antiferromagnetic", "kind_of_order_is_decided_in_this_method": true, "net_moment_μB_per_formula_unit": 0.0, "dimensions_of_bonding": 3, "is_polar": false, "nearest_neighbours_Å": {"Y–Y": 3.62, "La–Y": 3.64, "La–La": 3.71}, "neighbours": {"La1": "8 Y at 3.64 Å and 4 La at 3.73 Å [cuboctahedron]", "La2": "8 La (4 at 3.71 and 4 at 3.73 Å) and 4 Y at 3.76 Å [cuboctahedron]", "Y1": "8 Y (4 at 3.62 and 4 at 3.73 Å) and 4 La at 3.76 Å [cuboctahedron]", "Y2": "8 Y (4 at 3.62 and 4 at 3.73 Å) and 4 La at 3.64 Å [cuboctahedron]"}, "lowest_mixture_of_other_formulas": [{"formula": "Y", "share_of_atoms": 0.571}, {"formula": "La", "share_of_atoms": 0.429}], "energy_above_that_mixture_meV_per_atom": 26}, "structure": {"cell": {"a": 3.735, "c": 35.825}, "sites": [["La", "2a", 0, 0, 0], ["La", "4e", 0, 0, 0.2864], ["Y", "4e", 0, 0, 0.1391], ["Y", "4e", 0, 0, 0.4301]], "relaxed_in": "r²SCAN", "before_relaxation": {"source": "a calculated one from the Alexandria database", "space_group": "I4/mmm", "cell": {"a": 3.66, "c": 35.933}, "sites": [["La", "2a", 0, 0, 0], ["La", "4e", 0, 0, 0.2863], ["Y", "4e", 0, 0, 0.1404], ["Y", "4e", 0, 0, 0.428]]}}, "notes_on_the_results": {"notes": ["The relaxed crystal is itself among the listed phases, one from Alexandria."]}, "run_times": {"relaxation_and_ground_state": ["The learned potential PET-MAD, first guess at the structure, which DFT may not use (7 atoms): 15 s on 4 vCPUs (AMD EPYC).", "r²SCAN single point, 5 runs (7 atoms): from 9 s (121 k-points, light settings) to 38 s (121 k-points, spin-polarised, light settings) on 4 vCPUs (AMD EPYC), summing to 1.9 min.", "r²SCAN single point, 6 runs (14 atoms, 100 k-points, spin-polarised, light settings): 20 to 43 s each on 16 vCPUs (AMD EPYC), summing to 3.3 min.", "r²SCAN relaxation, 6 runs (spin-polarised): from 21 s (7 atoms, 169 k-points, 5 steps) to 61 s (14 atoms, 196 k-points, 3 steps) on 16 vCPUs (AMD EPYC), summing to 4.4 min.", "r²SCAN single point with band energies (14 atoms, 196 k-points, bands at 90 k-points, spin-polarised): 65 s on 16 vCPUs (AMD EPYC).", "Together these used 2.5 vCPU-hours."]}}